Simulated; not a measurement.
{"series": "HfO2 with 2 Si on cation sites and 2 X on cation sites, in a cell of 32 formula units, stress-free", "what_changes": "the element X", "about": "These values are gathered from the members' own records, and the series may have further members that aren't given here. A pair of members is compared in the methods that have both. The methods disagree on it if two put it in opposite orders, each by more than any stated margin, and it's otherwise too close to tell if one is within that margin. Signs are counted likewise. A percentage is null where the mean size is within the margin. Agreement between methods doesn't show that they're right.", "quantities": [{"quantity": "the monoclinic (P2₁/c) phase's energy over the polar phase's, in meV per formula unit", "methods_and_checks": ["DFT, from structures that the learned potential PET-MAD proposed. Each semilocal functional has its own relaxations, and any other method is a single point on those of r²SCAN+rVV10. The nearest checks against measurements follow, for r²SCAN+rVV10. The tetragonal phase's energy over the monoclinic's at 0 K, against the heats of that change in hot HfO2 and ZrO2: 28% too high on 2 values (mark 30%); the change is 98% off. This missed our marks. Whether the dopants with which one lab found a high remanent polarisation (Y, La, Sr, Ba, Nd, Sm and Er) favour polar over monoclinic HfO2, at 6.25%, more than those with a low one (Al, Ga, In, Mg, Co and Ni): 42 of 42 pairs go the right way. This met our marks. The order within either group wasn't tested. Which way HfO2's phases move with more Y, Sr, Ba, Mg or Ce, against experiment: 5 of 6 go the right way. This met our marks. The wrong one is Mg's."], "members": [{"member": "Ce", "note": "The polar phase isn't kept in r²SCAN.", "r²SCAN+rVV10": -35.5, "PBEsol": -49.6, "LDA": -38.0, "HSE06": -61.3}, {"member": "Ti", "note": "Its own record lists a doubt. The cell that is listed as the polar phase is strongly distorted, and lies 32% of the way to the tetragonal phase. Of two searches for the stress-free monoclinic phase, before any neutral vacancy was added, the less distorted cell was kept, which lay 18% of the way to another phase or variant. The other, at 31%, was 5 meV per formula unit lower in r²SCAN+rVV10.", "r²SCAN+rVV10": -30.0, "r²SCAN": -38.7, "PBEsol": -47.5, "LDA": -45.4, "HSE06": -43.6}, {"member": "Sn", "note": "Its own record lists a doubt. The cell that is listed as the polar phase is strongly distorted, and lies 33% of the way to the tetragonal phase.", "r²SCAN+rVV10": -29.3, "r²SCAN": -38.4, "PBEsol": -44.7, "LDA": -40.0, "HSE06": -44.6}], "agreement": {"margin": 2.0, "all methods": {"on_each_member's_sign": {"agree": 3, "disagree": 0}, "on_each_pair's_order": {"agree": 0, "disagree": 1, "too_close_to_tell": 2}}, "PBEsol against r²SCAN+rVV10": {"on_each_member's_sign": {"agree": 3, "disagree": 0}, "on_each_pair's_order": {"agree": 2, "disagree": 0, "too_close_to_tell": 1}, "mean_difference": -15.7, "mean_absolute_difference_as_percent_of_the_mean_size": 49.6, "mean_absolute_difference_in_changes_between_members_as_percent_of_their_mean_size": 54.8}, "LDA against r²SCAN+rVV10": {"on_each_member's_sign": {"agree": 3, "disagree": 0}, "on_each_pair's_order": {"agree": 0, "disagree": 1, "too_close_to_tell": 2}, "mean_difference": -9.53, "mean_absolute_difference_as_percent_of_the_mean_size": 30.2, "mean_absolute_difference_in_changes_between_members_as_percent_of_their_mean_size": 208.1}, "HSE06 against r²SCAN+rVV10": {"on_each_member's_sign": {"agree": 3, "disagree": 0}, "on_each_pair's_order": {"agree": 2, "disagree": 0, "too_close_to_tell": 1}, "mean_difference": -18.2, "mean_absolute_difference_as_percent_of_the_mean_size": 57.7, "mean_absolute_difference_in_changes_between_members_as_percent_of_their_mean_size": 196.8}, "r²SCAN against r²SCAN+rVV10": {"on_each_member's_sign": {"agree": 2, "disagree": 0}, "on_each_pair's_order": {"agree": 0, "disagree": 0, "too_close_to_tell": 1}, "mean_difference": -8.9, "mean_absolute_difference_as_percent_of_the_mean_size": 30.0, "mean_absolute_difference_in_changes_between_members_as_percent_of_their_mean_size": null}}}, {"quantity": "the tetragonal (P4₂/nmc) phase's energy over the polar phase's, in meV per formula unit", "methods_and_checks": ["DFT, from structures that the learned potential PET-MAD proposed. Each semilocal functional has its own relaxations, and any other method is a single point on those of r²SCAN+rVV10. The nearest checks against measurements follow, for r²SCAN+rVV10. The tetragonal phase's energy over the monoclinic's at 0 K, against the heats of that change in hot HfO2 and ZrO2: 28% too high on 2 values (mark 30%); the change is 98% off. This missed our marks. Whether the dopants with which one lab found a high remanent polarisation (Y, La, Sr, Ba, Nd, Sm and Er) favour polar over monoclinic HfO2, at 6.25%, more than those with a low one (Al, Ga, In, Mg, Co and Ni): 42 of 42 pairs go the right way. This met our marks. The order within either group wasn't tested. Which way HfO2's phases move with more Y, Sr, Ba, Mg or Ce, against experiment: 5 of 6 go the right way. This met our marks. The wrong one is Mg's."], "members": [{"member": "Ce", "note": "The polar phase isn't kept in r²SCAN. Its own record lists a doubt. The cell that is listed as tetragonal is so only on average. It has distorted with the cell's own period, and only 46% of the Hf and Zr that could have eight bonds keep them. An undistorted tetragonal phase would lie higher.", "r²SCAN+rVV10": -58.6, "PBEsol": -48.9, "LDA": -56.2, "HSE06": -59.3}, {"member": "Ti", "note": "Its own record lists a doubt. The cell that is listed as the polar phase is strongly distorted, and lies 32% of the way to the tetragonal phase. The cell that is listed as tetragonal is so only on average. It has distorted with the cell's own period, and only 50% of the Hf and Zr that could have eight bonds keep them. An undistorted tetragonal phase would lie higher.", "r²SCAN+rVV10": -24.8, "r²SCAN": -20.8, "PBEsol": -14.8, "LDA": -20.9, "HSE06": -19.3}, {"member": "Sn", "note": "Its own record lists a doubt. The cell that is listed as the polar phase is strongly distorted, and lies 33% of the way to the tetragonal phase. The cell that is listed as tetragonal is so only on average. It has distorted with the cell's own period, and only 54% of the Hf and Zr that could have eight bonds keep them. An undistorted tetragonal phase would lie higher.", "r²SCAN+rVV10": -34.7, "r²SCAN": -32.9, "PBEsol": -29.6, "LDA": -31.3, "HSE06": -30.3}], "agreement": {"margin": 2.0, "all methods": {"on_each_member's_sign": {"agree": 3, "disagree": 0}, "on_each_pair's_order": {"agree": 3, "disagree": 0}}, "PBEsol against r²SCAN+rVV10": {"on_each_member's_sign": {"agree": 3, "disagree": 0}, "on_each_pair's_order": {"agree": 3, "disagree": 0}, "mean_difference": 8.27, "mean_absolute_difference_as_percent_of_the_mean_size": 21.0, "mean_absolute_difference_in_changes_between_members_as_percent_of_their_mean_size": 14.5}, "LDA against r²SCAN+rVV10": {"on_each_member's_sign": {"agree": 3, "disagree": 0}, "on_each_pair's_order": {"agree": 3, "disagree": 0}, "mean_difference": 3.23, "mean_absolute_difference_as_percent_of_the_mean_size": 8.2, "mean_absolute_difference_in_changes_between_members_as_percent_of_their_mean_size": 4.4}, "HSE06 against r²SCAN+rVV10": {"on_each_member's_sign": {"agree": 3, "disagree": 0}, "on_each_pair's_order": {"agree": 3, "disagree": 0}, "mean_difference": 3.07, "mean_absolute_difference_as_percent_of_the_mean_size": 9.0, "mean_absolute_difference_in_changes_between_members_as_percent_of_their_mean_size": 18.3}, "r²SCAN against r²SCAN+rVV10": {"on_each_member's_sign": {"agree": 2, "disagree": 0}, "on_each_pair's_order": {"agree": 1, "disagree": 0}, "mean_difference": 2.9, "mean_absolute_difference_as_percent_of_the_mean_size": 9.7, "mean_absolute_difference_in_changes_between_members_as_percent_of_their_mean_size": 22.2}}}, {"quantity": "the polar phase's gap, in eV", "methods_and_checks": ["DFT, from structures that the learned potential PET-MAD proposed. Each semilocal functional has its own relaxations, and any other method is a single point on those of r²SCAN+rVV10. The gap counts a defect's level. The nearest checks against measurements follow. The HSE06 gap, against a film of Hf0.5Zr0.5O2: 6% too high on 1 value (mark 10%). This met our marks."], "members": [{"member": "Ce", "note": "The polar phase isn't kept in r²SCAN.", "r²SCAN+rVV10": 2.53, "PBEsol": 2.22, "LDA": 2.29, "HSE06": 4.15}, {"member": "Ti", "note": "Its own record lists a doubt. The cell that is listed as the polar phase is strongly distorted, and lies 32% of the way to the tetragonal phase.", "r²SCAN+rVV10": 3.43, "r²SCAN": 3.53, "PBEsol": 3.04, "LDA": 2.95, "HSE06": 4.74}, {"member": "Sn", "note": "Its own record lists a doubt. The cell that is listed as the polar phase is strongly distorted, and lies 33% of the way to the tetragonal phase.", "r²SCAN+rVV10": 4.65, "r²SCAN": 4.73, "PBEsol": 3.93, "LDA": 3.91, "HSE06": 5.76}], "agreement": {"margin": 0.03, "all methods": {"on_each_member's_sign": {"agree": 3, "disagree": 0}, "on_each_pair's_order": {"agree": 3, "disagree": 0}}, "PBEsol against r²SCAN+rVV10": {"on_each_member's_sign": {"agree": 3, "disagree": 0}, "on_each_pair's_order": {"agree": 3, "disagree": 0}, "mean_difference": -0.473, "mean_absolute_difference_as_percent_of_the_mean_size": 13.4, "mean_absolute_difference_in_changes_between_members_as_percent_of_their_mean_size": 19.3}, "LDA against r²SCAN+rVV10": {"on_each_member's_sign": {"agree": 3, "disagree": 0}, "on_each_pair's_order": {"agree": 3, "disagree": 0}, "mean_difference": -0.487, "mean_absolute_difference_as_percent_of_the_mean_size": 13.8, "mean_absolute_difference_in_changes_between_members_as_percent_of_their_mean_size": 23.6}, "HSE06 against r²SCAN+rVV10": {"on_each_member's_sign": {"agree": 3, "disagree": 0}, "on_each_pair's_order": {"agree": 3, "disagree": 0}, "mean_difference": 1.35, "mean_absolute_difference_as_percent_of_the_mean_size": 38.1, "mean_absolute_difference_in_changes_between_members_as_percent_of_their_mean_size": 24.1}, "r²SCAN against r²SCAN+rVV10": {"on_each_member's_sign": {"agree": 2, "disagree": 0}, "on_each_pair's_order": {"agree": 1, "disagree": 0}, "mean_difference": 0.09, "mean_absolute_difference_as_percent_of_the_mean_size": 2.2, "mean_absolute_difference_in_changes_between_members_as_percent_of_their_mean_size": 1.6}}}, {"quantity": "the barrier to uniform reversal by the tetragonal structure, in meV per formula unit", "methods_and_checks": ["DFT, from structures that the learned potential PET-MAD proposed. Each semilocal functional has its own relaxations, and any other method is a single point on those of r²SCAN+rVV10. A barrier is its top over the starting state, so it leaves out the larger climb from any lower structure on the way. Barriers have no measured values. The nearest checks against measurements follow, for r²SCAN+rVV10. The steepest slope of a uniform reversal's energy against its polarisation, on the route where it's least, against the coercive fields along c of (111) HfO2 films with Ce, Y or Zr: 7.7 times as large on 5 values (mark 50%). This missed our marks. Films switch by nuclei and moving walls."], "members": [{"member": "Ce", "note": "No value, as the reversed state relaxed to a structure nearer to the tetragonal phase."}, {"member": "Ti", "note": "Its own record lists a doubt. The cell that is listed as the polar phase is strongly distorted, and lies 32% of the way to the tetragonal phase.", "r²SCAN+rVV10": 25.8, "r²SCAN": 23.2, "PBEsol": 26.8, "LDA": 29.6, "HSE06": 30.0}, {"member": "Sn", "note": "Its own record lists a doubt. The cell that is listed as the polar phase is strongly distorted, and lies 33% of the way to the tetragonal phase. In r²SCAN+rVV10 the band by the tetragonal structure passes through a structure 35 meV per formula unit below both polar states. The barrier that is given counts from the start, and the climb out of that structure is larger.", "r²SCAN+rVV10": 20.6, "r²SCAN": 19.4, "PBEsol": 21.9, "LDA": 23.9, "HSE06": 23.2}], "agreement": {"margin": 2.0, "all methods": {"on_each_member's_sign": {"agree": 2, "disagree": 0}, "on_each_pair's_order": {"agree": 1, "disagree": 0}}, "r²SCAN against r²SCAN+rVV10": {"on_each_member's_sign": {"agree": 2, "disagree": 0}, "on_each_pair's_order": {"agree": 1, "disagree": 0}, "mean_difference": -1.9, "mean_absolute_difference_as_percent_of_the_mean_size": 8.2, "mean_absolute_difference_in_changes_between_members_as_percent_of_their_mean_size": 26.9}, "PBEsol against r²SCAN+rVV10": {"on_each_member's_sign": {"agree": 2, "disagree": 0}, "on_each_pair's_order": {"agree": 1, "disagree": 0}, "mean_difference": 1.15, "mean_absolute_difference_as_percent_of_the_mean_size": 5.0, "mean_absolute_difference_in_changes_between_members_as_percent_of_their_mean_size": 5.8}, "LDA against r²SCAN+rVV10": {"on_each_member's_sign": {"agree": 2, "disagree": 0}, "on_each_pair's_order": {"agree": 1, "disagree": 0}, "mean_difference": 3.55, "mean_absolute_difference_as_percent_of_the_mean_size": 15.3, "mean_absolute_difference_in_changes_between_members_as_percent_of_their_mean_size": 9.6}, "HSE06 against r²SCAN+rVV10": {"on_each_member's_sign": {"agree": 2, "disagree": 0}, "on_each_pair's_order": {"agree": 1, "disagree": 0}, "mean_difference": 3.4, "mean_absolute_difference_as_percent_of_the_mean_size": 14.7, "mean_absolute_difference_in_changes_between_members_as_percent_of_their_mean_size": 30.8}}}, {"quantity": "the barrier to uniform reversal across the cation planes, in meV per formula unit", "methods_and_checks": ["DFT, from structures that the learned potential PET-MAD proposed. Each semilocal functional has its own relaxations, and any other method is a single point on those of r²SCAN+rVV10. A barrier is its top over the starting state, so it leaves out the larger climb from any lower structure on the way. Barriers have no measured values. The nearest checks against measurements follow, for r²SCAN+rVV10. The steepest slope of a uniform reversal's energy against its polarisation, on the route where it's least, against the coercive fields along c of (111) HfO2 films with Ce, Y or Zr: 7.7 times as large on 5 values (mark 50%). This missed our marks. Films switch by nuclei and moving walls."], "members": [{"member": "Ce", "note": "No value, as the reversed state relaxed to a structure nearer to the tetragonal phase."}, {"member": "Ti", "note": "Its own record lists a doubt. The cell that is listed as the polar phase is strongly distorted, and lies 32% of the way to the tetragonal phase. In r²SCAN, the reversed state of the route across the cation planes relaxed to a structure nearer to the Pbcn phase.", "r²SCAN+rVV10": 164.7, "PBEsol": 164.0, "LDA": 158.8, "HSE06": 195.7}, {"member": "Sn", "note": "Its own record lists a doubt. The cell that is listed as the polar phase is strongly distorted, and lies 33% of the way to the tetragonal phase.", "r²SCAN+rVV10": 176.7, "r²SCAN": 194.6, "PBEsol": 177.1, "LDA": 169.8, "HSE06": 210.8}], "agreement": {"margin": 2.0, "all methods": {"on_each_member's_sign": {"agree": 2, "disagree": 0}, "on_each_pair's_order": {"agree": 1, "disagree": 0}}, "PBEsol against r²SCAN+rVV10": {"on_each_member's_sign": {"agree": 2, "disagree": 0}, "on_each_pair's_order": {"agree": 1, "disagree": 0}, "mean_difference": -0.15, "mean_absolute_difference_as_percent_of_the_mean_size": 0.3, "mean_absolute_difference_in_changes_between_members_as_percent_of_their_mean_size": 9.2}, "LDA against r²SCAN+rVV10": {"on_each_member's_sign": {"agree": 2, "disagree": 0}, "on_each_pair's_order": {"agree": 1, "disagree": 0}, "mean_difference": -6.4, "mean_absolute_difference_as_percent_of_the_mean_size": 3.7, "mean_absolute_difference_in_changes_between_members_as_percent_of_their_mean_size": 8.3}, "HSE06 against r²SCAN+rVV10": {"on_each_member's_sign": {"agree": 2, "disagree": 0}, "on_each_pair's_order": {"agree": 1, "disagree": 0}, "mean_difference": 32.6, "mean_absolute_difference_as_percent_of_the_mean_size": 19.1, "mean_absolute_difference_in_changes_between_members_as_percent_of_their_mean_size": 25.8}}}, {"quantity": "the polarisation that reverses by the tetragonal structure, in μC/cm²", "methods_and_checks": ["DFT, from structures that the learned potential PET-MAD proposed. Each semilocal functional has its own relaxations, and any other method is a single point on those of r²SCAN+rVV10. The nearest checks against measurements follow, for r²SCAN+rVV10. The polarisation by the tetragonal route, against spontaneous ones inferred from Y-doped HfO2 films: 12% off on 3 values (mark 20%). This met our marks. That polarisation, against √3 times the remanent one of (111) HfO2 films with Ce, Y or Zr: 2.1 times as large on 5 values (mark 20%); the changes are 46% off; 2 of 2 go the right way. This missed our marks. A remanent value counts only the part of a film that is polar and switches."], "members": [{"member": "Ce", "note": "No value, as the reversed state relaxed to a structure nearer to the tetragonal phase."}, {"member": "Ti", "note": "Its own record lists a doubt. The cell that is listed as the polar phase is strongly distorted, and lies 32% of the way to the tetragonal phase.", "r²SCAN+rVV10": 33.7, "r²SCAN": 26.5, "PBEsol": 35.2, "LDA": 39.7}, {"member": "Sn", "note": "Its own record lists a doubt. The cell that is listed as the polar phase is strongly distorted, and lies 33% of the way to the tetragonal phase.", "r²SCAN+rVV10": 33.6, "r²SCAN": 27.1, "PBEsol": 35.1, "LDA": 39.6}], "agreement": {"margin": 0.3, "all methods": {"on_each_member's_sign": {"agree": 2, "disagree": 0}, "on_each_pair's_order": {"agree": 0, "disagree": 0, "too_close_to_tell": 1}}, "r²SCAN against r²SCAN+rVV10": {"on_each_member's_sign": {"agree": 2, "disagree": 0}, "on_each_pair's_order": {"agree": 0, "disagree": 0, "too_close_to_tell": 1}, "mean_difference": -6.85, "mean_absolute_difference_as_percent_of_the_mean_size": 20.4, "mean_absolute_difference_in_changes_between_members_as_percent_of_their_mean_size": null}, "PBEsol against r²SCAN+rVV10": {"on_each_member's_sign": {"agree": 2, "disagree": 0}, "on_each_pair's_order": {"agree": 0, "disagree": 0, "too_close_to_tell": 1}, "mean_difference": 1.5, "mean_absolute_difference_as_percent_of_the_mean_size": 4.5, "mean_absolute_difference_in_changes_between_members_as_percent_of_their_mean_size": null}, "LDA against r²SCAN+rVV10": {"on_each_member's_sign": {"agree": 2, "disagree": 0}, "on_each_pair's_order": {"agree": 0, "disagree": 0, "too_close_to_tell": 1}, "mean_difference": 6.0, "mean_absolute_difference_as_percent_of_the_mean_size": 17.8, "mean_absolute_difference_in_changes_between_members_as_percent_of_their_mean_size": null}}}, {"quantity": "the polarisation that reverses across the cation planes, in μC/cm²", "methods_and_checks": ["DFT, from structures that the learned potential PET-MAD proposed. Each semilocal functional has its own relaxations, and any other method is a single point on those of r²SCAN+rVV10. The nearest checks against measurements follow, for r²SCAN+rVV10. The polarisation by the tetragonal route, against spontaneous ones inferred from Y-doped HfO2 films: 12% off on 3 values (mark 20%). This met our marks. That polarisation, against √3 times the remanent one of (111) HfO2 films with Ce, Y or Zr: 2.1 times as large on 5 values (mark 20%); the changes are 46% off; 2 of 2 go the right way. This missed our marks. A remanent value counts only the part of a film that is polar and switches."], "members": [{"member": "Ce", "note": "No value, as the reversed state relaxed to a structure nearer to the tetragonal phase."}, {"member": "Ti", "note": "Its own record lists a doubt. The cell that is listed as the polar phase is strongly distorted, and lies 32% of the way to the tetragonal phase. In r²SCAN, the reversed state of the route across the cation planes relaxed to a structure nearer to the Pbcn phase.", "r²SCAN+rVV10": 89.8, "PBEsol": 88.5, "LDA": 86.7}, {"member": "Sn", "note": "Its own record lists a doubt. The cell that is listed as the polar phase is strongly distorted, and lies 33% of the way to the tetragonal phase.", "r²SCAN+rVV10": 88.4, "r²SCAN": 93.8, "PBEsol": 86.7, "LDA": 84.8}], "agreement": {"margin": 0.3, "all methods": {"on_each_member's_sign": {"agree": 2, "disagree": 0}, "on_each_pair's_order": {"agree": 1, "disagree": 0}}, "PBEsol against r²SCAN+rVV10": {"on_each_member's_sign": {"agree": 2, "disagree": 0}, "on_each_pair's_order": {"agree": 1, "disagree": 0}, "mean_difference": -1.5, "mean_absolute_difference_as_percent_of_the_mean_size": 1.7, "mean_absolute_difference_in_changes_between_members_as_percent_of_their_mean_size": 28.6}, "LDA against r²SCAN+rVV10": {"on_each_member's_sign": {"agree": 2, "disagree": 0}, "on_each_pair's_order": {"agree": 1, "disagree": 0}, "mean_difference": -3.35, "mean_absolute_difference_as_percent_of_the_mean_size": 3.8, "mean_absolute_difference_in_changes_between_members_as_percent_of_their_mean_size": 35.7}}}]}